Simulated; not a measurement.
{"formula": "Ca2IrSi", "space_group": "R3m", "property": "relaxed structure and formation energy", "method": {"name": "r²SCAN+rVV10", "program": "dft", "known_error": "On layered crystals in our tests, it missed measured formation enthalpies by 0.08 eV per atom and volumes by 1.9% on average. Its competing phases and elements may have used one too. Put on one zero, their energies agreed within 0.13 meV per atom in nine of ten, but about one magnetic run in fifty ended in another state."}, "notes": ["A learned potential took the relaxation's first steps, and DFT finished it. No distortion of lower symmetry was looked for, except any that an order of spins or orbitals brings, so the crystal may be unstable against one.", "The values with spin–orbit coupling rest on a further run, with no atom moved. All the others leave it out.", "The hull is built from a list of measured and predicted phases of these elements, in the same method. Most of those were relaxed by a learned potential and then loosely by DFT, which in a few left the potential's cell as it was.", "In our tests the cohesive energies of 22 transition metals missed by 0.4 eV per atom on average, and a compound carries its elements' errors in proportion.", "The states at the Fermi level are averaged over about 0.1 eV.", "A label such as Ca1 counts that element's sites, in the structure's order.", "The formation energy is relative to fcc Ca, fcc Ir and diamond Si.", "Our list of phases has no other structure of this formula, so none was compared."], "values": {"formation_energy_eV_per_atom": -0.638, "energy_above_hull_meV_per_atom": 61, "cohesive_energy_eV_per_atom": 4.85, "band_gap_eV": 0.0, "states_at_fermi_level_per_eV_per_atom": 0.75, "unenhanced_sommerfeld_coefficient_mJ_per_K2_per_mol_of_atoms": 1.76, "density_g_per_cm3": 4.54, "volume_Å3_per_atom": 27.46, "magnetic_order": "none", "formation_energy_with_spin_orbit_eV_per_atom": -0.632, "band_gap_with_spin_orbit_eV": 0.0, "states_at_fermi_level_with_spin_orbit_per_eV_per_atom": 0.82, "dimensions_of_bonding": 2, "is_polar": true, "nearest_neighbours_Å": {"Ir–Si": 2.35, "Ca–Ir": 3.08, "Ca–Si": 3.08}, "neighbours": {"Ca1": "3 Ir at 3.08 Å and 3 Si at 3.08 Å", "Ca2": "3 Si at 3.08 Å and 3 Ir at 3.08 Å", "Ir": "3 Si at 2.35 Å and 6 Ca at 3.08 Å", "Si": "3 Ir at 2.35 Å and 6 Ca at 3.08 Å"}, "shortest_distances_of_other_pairs_Å": {"Ca–Ca": 3.98}, "lowest_mixture_of_other_formulas": [{"formula": "Ca3Ir2Si2", "space_group": "Pbcm", "share_of_atoms": 0.795, "formation_energy_eV_per_atom": -0.795, "structure_is_from": "Alexandria"}, {"formula": "Ca5Ir", "space_group": "Pnma", "share_of_atoms": 0.136, "formation_energy_eV_per_atom": -0.209, "structure_is_from": "the Materials Project"}, {"formula": "Ca2Si", "space_group": "Pnma", "share_of_atoms": 0.068, "formation_energy_eV_per_atom": -0.555, "structure_is_from": "the Materials Project"}], "energy_above_that_mixture_meV_per_atom": 61}, "structure": {"cell": {"a": 4.072, "c": 22.945}, "sites": [["Ca", "3a", 0, 0, 0], ["Ca", "3a", 0, 0, 0.1734], ["Ir", "3a", 0, 0, 0.4198], ["Si", "3a", 0, 0, 0.7534]], "relaxed_in": "r²SCAN+rVV10", "before_relaxation": {"source": "a calculated one from the Alexandria database", "space_group": "R3m", "cell": {"a": 4.11, "c": 22.938}, "sites": [["Ca", "3a", 0, 0, 0], ["Ca", "3a", 0, 0, 0.1733], ["Ir", "3a", 0, 0, 0.4198], ["Si", "3a", 0, 0, 0.7535]]}}, "notes_on_the_results": {"notes": ["The strongest bonds, judged by their lengths, form layers, and the shortest contact between those is Ca–Ca at 4.36 Å.", "The relaxed crystal is itself among the listed phases, one from Alexandria.", "No moments survive from a start with parallel spins."]}, "run_times": {"relaxation_and_ground_state": ["The learned potential PET-MAD, first guess at the structure, which DFT may not use (4 atoms): 15 s on 4 vCPUs (Intel Xeon).", "r²SCAN+rVV10 single point, 3 runs (4 atoms): from 8 s (100 k-points, spin-polarised) to 16 s (338 k-points, spin-polarised, light settings) on 4 vCPUs (AMD EPYC), summing to 33 s.", "r²SCAN+rVV10 relaxation (4 atoms, 392 k-points, 6 steps): 16 s on 4 vCPUs (AMD EPYC).", "r²SCAN+rVV10 relaxation (4 atoms, 2,048 k-points, 6 steps): 30 s on 16 vCPUs (AMD EPYC).", "r²SCAN+rVV10 single point with band energies (4 atoms, 400 k-points, bands at 213 k-points): 29 s on 4 vCPUs (AMD EPYC).", "r²SCAN+rVV10 single point with density of states (4 atoms, 1,372 k-points): 21 s on 4 vCPUs (AMD EPYC).", "r²SCAN+rVV10+SOC single point with density of states (4 atoms, 1,372 k-points): 20 s on 16 vCPUs (AMD EPYC).", "Together these used 21 vCPU-minutes."]}}